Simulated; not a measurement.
{"formula": "CoIn5", "space_group": "I4/mcm", "property": "Bader charges", "method": {"name": "r²SCAN, with Bader's analysis of the density", "program": "our DFT code", "known_error": "In our tests on over 100 crystals, our DFT code's and VASP's mean charges of an element differed by 0.01 e in the median, and by about 0.3 e at most, in perchlorates, where our DFT code's match a calculation with all the electrons."}, "notes": ["A Bader charge is not an oxidation state: in a salt it's usually smaller, and in an alloy it also counts how the atoms share the space.", "Our own script averages the atoms' charges, and gives any maximum of the density on a bond between two like atoms of a non-metal or metalloid to those atoms.", "Electrons between the atoms, as in an electride, count as an atom's unless the density has a maximum there.", "The remaining notes are on the crystal's structure and ground state.", "r²SCAN puts the magnetic metals Cr, Fe and Co too low in energy beside many of their compounds, so one that has been made can seem unstable, most of all where that element is among its competing phases."], "caution": "The crystal's structure or ground state is in some doubt; see the notes after the results.", "structure": {"cell": {"a": 7.08, "c": 10.592}, "sites": [["Co", "4a", 0, 0, 0.25], ["In", "4c", 0, 0, 0], ["In", "16l", 0.1552, 0.6552, 0.1447]], "relaxed_in": "r²SCAN", "starting_structure": "a guess, made by putting other elements into a structure that a learned potential had relaxed, and scaling its cell"}, "values": {"mean_charges_e": {"Co": -0.37, "In": 0.07}, "mean_basin_volumes_Å3": {"Co": 15.9, "In": 23.4}}, "ground_state": {"method": "r²SCAN", "program": "our DFT code", "energy_above_hull_meV_per_atom": 65, "magnetic_order": "antiferromagnetic"}, "notes_on_the_results": {"notes": ["The remaining notes are on the crystal's structure and ground state.", "Only some starts reach its moments, and DFT often gives such a metal moments that the real one lacks, so this one's may not be real."]}, "run_times": {"this_property": ["Our DFT code, r²SCAN single point with Bader charges (24 atoms, 245 k-points, spin-polarised): 65 s on 16 vCPUs (AMD EPYC)."]}}